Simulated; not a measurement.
{"formula": "Sr2MnInS5", "space_group": "Cmc2_1", "property": "band gap", "method": {"name": "HSE06, without phonons or spin–orbit coupling", "program": "dft", "known_error": "In our tests on 44 magnetic insulators of 3d metals, HSE06 missed the measured gap, mostly an edge of absorption, by 0.7 eV on average, and was usually too wide."}, "notes": ["Whether the gap is direct is judged in the zone of the magnetic cell, which is twice as large as the crystal's primitive cell and folds its bands.", "HSE06 can hold up moments and open a false gap in a compound that is really a metal, as many with one d electron or a mixed valence are.", "HSE06 with spin–orbit coupling isn't set up here for magnets.", "Spin–orbit coupling, which is left out, may change this gap.", "The remaining notes are on the crystal's structure and ground state.", "r²SCAN can give a metal moments that are too large, or that the real one lacks, and can choose the wrong order."], "caution": "The crystal's structure or ground state is in some doubt; see the notes after the results.", "structure": {"cell": {"a": 3.874, "b": 17.686, "c": 12.498}, "sites": [["Sr", "4a", 0, 0.1023, 0], ["Sr", "4a", 0, 0.1298, 0.3513], ["Mn", "4a", 0, 0.2302, 0.624], ["In", "4a", 0, 0.4373, 0.206], ["S", "4a", 0, 0.0583, 0.5876], ["S", "4a", 0, 0.2719, 0.9975], ["S", "4a", 0, 0.2954, 0.2445], ["S", "4a", 0, 0.3658, 0.6676], ["S", "4a", 0, 0.4949, 0.3796]], "relaxed_in": "r²SCAN", "starting_structure": "a calculated one from the Alexandria database"}, "values": {"band_gap_eV": 0.51, "gap_type": "indirect", "least_direct_gap_eV": 0.62, "band_gap_with_spin_orbit_eV": null}, "ground_state": {"method": "r²SCAN", "program": "dft", "energy_above_hull_meV_per_atom": 77, "band_gap_eV": 0.0, "magnetic_order": "antiferromagnetic", "kind_of_order_is_decided_in_this_method": false}, "notes_on_the_results": {"notes": ["The structure was relaxed as a metal's, since r²SCAN leaves it no gap.", "The remaining notes are on the crystal's structure and ground state.", "The magnetic order is undecided, since the lowest states are too close to rank with confidence.", "In its magnetic order, a distortion shifts atoms by up to 0.04 Å, which is averaged out in the structure that is given.", "The ground state's bands, in r²SCAN, touch or overlap only slightly, and that functional can close a real gap."]}, "run_times": {"this_property": ["HSE06 single point with band energies, 3 runs (36 atoms, 12 k-points, spin-polarised): from 1.9 min (bands at 5 k-points) to 2.5 min (bands at 8 k-points) on 32 vCPUs (AMD EPYC), summing to 6.7 min.", "PBEsol+U single point, 2 runs (36 atoms, 4 k-points, spin-polarised): 21 to 24 s each on 4 vCPUs (AMD EPYC).", "PBEsol+U search for the lowest filling of the orbitals (36 atoms, 4 k-points, spin-polarised, light settings): 65 s on 4 vCPUs (AMD EPYC).", "Together these used 3.7 vCPU-hours."]}}